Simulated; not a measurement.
{"formula": "HfRh8", "space_group": "I4/mmm", "property": "orbital make-up of the electronic states", "method": {"name": "r²SCAN, with Löwdin's projections of the states", "program": "our DFT code", "known_error": "In our tests on 61 crystals, our DFT code and VASP agreed within 0.05 eV on a centre and 1 point on a share nine times in ten, but another choice of orbitals often changes a share by 10 to 60% of itself, and typically moves a centre by 0.1 eV, or by 0.3 for an early metal's d and 0.7 for a metal's p."}, "notes": ["Our DFT code projects the states on free atoms' orbitals, made orthogonal by Löwdin's method, and our own script averages over energy, so counts and shares are approximate.", "A shell's centre is the mean energy of the middle 80% of its filled states, over all its element's atoms, and its marks are the means around their 10% and 90% points. Its count includes its share of the bonds, so a formally empty shell has one too.", "Energies are from the Fermi level, and states are counted down to −12 eV, or −17 for Hf 5d. A shell may have gaps between its marks, so its centre is a mean and needn't be a level. Weight in a distant band can pull a mark far out, and the centre too.", "Densities of states are of both spins, and are converged to about 5%, except beside narrow peaks and in dips. Those at the Fermi level are averaged over about 0.1 eV, so beside a steep edge they take in its tail.", "The rest of the states lies in shells that aren't named, such as most elements' outer s, or in no orbital, as between the atoms. Most metals' empty p shells aren't projected on, so their neighbours' counts and shares take in part of that weight.", "These states are calculated without spin–orbit coupling, which would split Hf 5d."], "values": {"filled_shells": {"Hf 5d": {"electrons_per_atom": 2.9, "centre_eV": -3.01, "lower_mark_eV": -5.2, "upper_mark_eV": -0.7}, "Rh 4d": {"electrons_per_atom": 8.2, "centre_eV": -2.8, "lower_mark_eV": -5.0, "upper_mark_eV": -0.6}}, "states_at_the_fermi_level_per_eV_per_atom": 1.11, "mean_states_per_eV_per_atom_in_ranges_from_the_fermi_level": {"−1.5 to 0 eV": 1.38, "−0.3 to 0 eV": 1.43, "0 to 0.3 eV": 1.14, "0 to 1.5 eV": 0.79}, "shares_at_the_fermi_level_percent": {"Rh 4d": 92, "Hf 5d": 3, "the rest": 6}, "states_at_the_fermi_level_per_eV_per_atom_of_its_element": {"Hf 5d": 0.26, "Rh 4d": 1.14}}, "structure": {"cell": {"a": 8.199, "c": 3.846}, "sites": [["Hf", "2a", 0, 0, 0], ["Rh", "8h", 0.3318, 0.3318, 0], ["Rh", "8i", 0.3356, 0, 0]], "relaxed_in": "r²SCAN", "starting_structure": "a calculated one from the Open Quantum Materials Database"}, "ground_state": {"method": "r²SCAN", "program": "our DFT code", "energy_above_hull_meV_per_atom": 58, "magnetic_order": "none"}, "notes_on_the_results": {"notes": ["Within 1.5 eV of the Fermi level the density of states, per eV and atom and averaged over about 0.1 eV, is highest (1.57) at −1.00 eV. Within 1.5 eV of the Fermi level it is lowest (0.34) at +1.30 eV."]}, "run_times": {"this_property": ["Our DFT code, r²SCAN single point with density of states (9 atoms, 10×10×10 k-mesh, 19×19×19 k-mesh for the density of states): 29 s on 16 vCPUs (AMD EPYC)."]}}